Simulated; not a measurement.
{"material": "amorphous Y₀.₆Si₀.₄O₁.₇ on SiGe", "family": "amorphous insulators on silicon, germanium and other cubic channels", "design": {"channel": "SiGe", "host": "Y", "guest": "Si", "share": 0.4, "nitrogen": 0}, "what": "one cell of amorphous Y₀.₆Si₀.₄O₁.₇", "formula": "Y24O68Si16", "method": "Quenched from the melt with the learned potential PET-MAD, which also gave the vibrations, and relaxed with its cell in r²SCAN (our DFT code). The gap with vibrations is from one snapshot, so its difference from the gap at rest is noisy. A gap is at Γ. It passes over one filled level for every 20 anions, and up to as many empty ones that are spread over fewer than ten atoms. The optical permittivity is from r²SCAN in VASP.", "check_against_measurements": {"summary": "This method failed its check, against internal photoemission from one group on 12 channels and photoemission from seven groups on silicon. Between channels, a change in the insulator's conduction edge over the channel's valence edge was 0.68 eV off (root mean square), where 0.5 was allowed and predicting no change gives 0.70. A change of insulator was 0.69 eV off for electrons, against 0.64, and 0.87 for holes, against 0.92. Without silica, both were about twice as far off as predicting no change. Against internal photoemission, the conduction edges of insulators other than silica lay 0.5 eV too low on silicon, on average, and 0.5 eV too high on germanium. Barriers for holes were 0.7 eV too high on average, and Al₂O₃'s and HfO₂'s on silicon 0.9 to 2.3 eV too high. Nine of the alloy channels weren't compared, SiGe among them. The channel's gap, which the barrier for electrons subtracts, is unchecked, as are the density, the permittivity and the bonds.", "properties": {}}, "caveats": ["By our own rule, a cell is partly crystallised if its cations' strongest Bragg peak is over half a perfect crystal's. Glassy ones have 0.15 to 0.4 of it, and some lie between.", "The hybrid's gaps of these glasses can miss those of real films by about 2 eV either way. Silica's is 9.9 eV against a measured 8.9 (Afanas'ev and Stesmans, 2000)."], "quench_ps": 13.8, "partly_crystallised": false, "density_g_cm3": 3.973, "optical_permittivity_zz": 3.095, "gap_ev": {"r2scan": 4.768, "hse06": 5.825, "dielectric_dependent_pbe0": 7.256, "dielectric_dependent_pbe0_with_vibrations": 6.802}, "cations": {"Si": {"anions_around": 4.0, "median_bond_angstrom": 1.627}, "Y": {"anions_around": 6.792, "median_bond_angstrom": 2.338}}, "largest_force_left_ev_angstrom": 0.053, "structure_from_learned_potential": {"lattice_angstrom": [[11.532, 0.0, 0.0], [0.0, 11.532, 0.0], [0.0, 0.0, 11.532]], "sites_fractional": [["O", 0.0202, 0.6723, 0.1981], ["O", 0.8369, 0.1207, 0.3216], ["Si", 0.8889, 0.9028, 0.5406], ["O", 0.6913, 0.1676, 0.1017], ["O", 0.989, 0.2334, 0.192], ["O", 0.1148, 0.6729, 0.8043], ["O", 0.5389, 0.1857, 0.7916], ["O", 0.88, 0.984, 0.9592], ["O", 0.5983, 0.7947, 0.282], ["Y", 0.3577, 0.3748, 0.2307], ["O", 0.7592, 0.9549, 0.5383], ["Y", 0.1493, 0.6223, 0.3456], ["O", 0.5306, 0.7418, 0.8098], ["Y", 0.6375, 0.3488, 0.6757], ["O", 0.8885, 0.7707, 0.0402], ["Y", 0.3504, 0.1938, 0.6956], ["O", 0.2467, 0.3391, 0.6073], ["Y", 0.6688, 0.4227, 0.3427], ["Y", 0.8747, 0.096, 0.1126], ["O", 0.5386, 0.0721, 0.5956], ["O", 0.8255, 0.7781, 0.2552], ["O", 0.2227, 0.0088, 0.0252], ["Y", 0.4931, 0.6003, 0.9216], ["Y", 0.4015, 0.4571, 0.5108], ["Y", 0.4258, 0.7454, 0.2755], ["Si", 0.6203, 0.0583, 0.158], ["O", 0.9953, 0.9149, 0.1927], ["O", 0.3121, 0.206, 0.2909], ["Y", 0.8309, 0.168, 0.5322], ["O", 0.2568, 0.4309, 0.3809], ["Y", 0.7191, 0.9147, 0.3465], ["Y", 0.9216, 0.569, 0.5311], ["Y", 0.2007, 0.4808, 0.7278], ["Si", 0.226, 0.56, 0.1036], ["Si", 0.8336, 0.8542, 0.9373], ["O", 0.5241, 0.5857, 0.4025], ["O", 0.8694, 0.8245, 0.8043], ["O", 0.632, 0.7421, 0.5528], ["O", 0.3126, 0.7249, 0.4373], ["Si", 0.9385, 0.7808, 0.1743], ["O", 0.3588, 0.9245, 0.2866], ["O", 0.2329, 0.8297, 0.6191], ["Y", 0.1864, 0.2505, 0.4407], ["Si", 0.2501, 0.7009, 0.5626], ["O", 0.488, 0.7421, 0.0608], ["O", 0.3794, 0.2617, 0.0462], ["O", 0.721, 0.9591, 0.1555], ["Si", 0.2223, 0.6951, 0.8908], ["Si", 0.0471, 0.9313, 0.3267], ["O", 0.4707, 0.3025, 0.5966], ["Si", 0.9185, 0.2371, 0.312], ["O", 0.1168, 0.6532, 0.5429], ["O", 0.7431, 0.1352, 0.7048], ["Si", 0.8399, 0.3341, 0.9238], ["O", 0.8929, 0.207, 0.9471], ["O", 0.3375, 0.0311, 0.8263], ["O", 0.3149, 0.5995, 0.8525], ["O", 0.3257, 0.4757, 0.0422], ["Y", 0.5051, 0.1799, 0.4426], ["Y", 0.2662, 0.9384, 0.4491], ["O", 0.7106, 0.3334, 0.8703], ["O", 0.2579, 0.3366, 0.8515], ["O", 0.6792, 0.2675, 0.4877], ["O", 0.5771, 0.5187, 0.6098], ["O", 0.6704, 0.5784, 0.9906], ["O", 0.1336, 0.4716, 0.156], ["Y", 0.5695, 0.2474, 0.9767], ["Si", 0.6176, 0.6121, 0.5078], ["O", 0.963, 0.2312, 0.6867], ["O", 0.8213, 0.4018, 0.6307], ["O", 0.2733, 0.8285, 0.8916], ["O", 0.6001, 0.3952, 0.1215], ["O", 0.9292, 0.4025, 0.84], ["Y", 0.9473, 0.4793, 0.2011], ["O", 0.58, 0.0711, 0.2928], ["Si", 0.2284, 0.9704, 0.8915], ["Si", 0.3497, 0.3645, 0.9516], ["O", 0.9954, 0.5207, 0.3755], ["Si", 0.7044, 0.4795, 0.0823], ["O", 0.9286, 0.925, 0.4068], ["Si", 0.9373, 0.3684, 0.7021], ["O", 0.5084, 0.04, 0.0702], ["O", 0.7417, 0.5617, 0.4585], ["O", 0.1246, 0.8221, 0.3628], ["O", 0.7501, 0.5501, 0.1959], ["Y", 0.6803, 0.8049, 0.7201], ["O", 0.1823, 0.6637, 0.0221], ["O", 0.6085, 0.9662, 0.7864], ["Y", 0.4879, 0.8887, 0.9197], ["O", 0.2994, 0.6108, 0.2123], ["O", 0.0298, 0.4595, 0.6521], ["O", 0.4923, 0.3539, 0.3566], ["O", 0.1042, 0.9746, 0.8226], ["Y", 0.9339, 0.0793, 0.8], ["O", 0.6956, 0.8339, 0.9492], ["O", 0.9657, 0.9842, 0.626], ["Si", 0.6084, 0.0863, 0.7152], ["O", 0.1274, 0.0424, 0.3515], ["O", 0.4735, 0.4012, 0.8932], ["Y", 0.0546, 0.8176, 0.7056], ["O", 0.8374, 0.3525, 0.3016], ["O", 0.9893, 0.2436, 0.4346], ["O", 0.9039, 0.7687, 0.5795], ["Y", 0.3293, 0.0665, 0.165], ["O", 0.8274, 0.4109, 0.0443], ["O", 0.305, 0.1152, 0.5236], ["Y", 0.6819, 0.7396, 0.1219], ["O", 0.3173, 0.5931, 0.6218]]}, "structure_after_r2scan": {"lattice_angstrom": [[11.746, -0.035, -0.099], [-0.035, 11.223, -0.098], [-0.099, -0.098, 11.64]], "sites_fractional": [["O", 0.019, 0.6691, 0.2033], ["O", 0.8367, 0.1175, 0.3164], ["Si", 0.8891, 0.9025, 0.539], ["O", 0.6924, 0.1734, 0.0948], ["O", 0.9823, 0.2477, 0.1994], ["O", 0.1168, 0.6731, 0.8036], ["O", 0.536, 0.1842, 0.7861], ["O", 0.8914, 0.9816, 0.9654], ["O", 0.6027, 0.8002, 0.2811], ["Y", 0.3498, 0.3762, 0.2317], ["O", 0.7657, 0.9635, 0.5292], ["Y", 0.1518, 0.6184, 0.3459], ["O", 0.528, 0.7362, 0.8163], ["Y", 0.637, 0.3448, 0.6737], ["O", 0.8989, 0.764, 0.0385], ["Y", 0.3516, 0.1934, 0.6913], ["O", 0.2471, 0.3388, 0.6041], ["Y", 0.6622, 0.4226, 0.3394], ["Y", 0.8722, 0.1035, 0.1103], ["O", 0.5373, 0.0652, 0.5921], ["O", 0.8269, 0.7837, 0.2471], ["O", 0.2255, 0.0133, 0.0229], ["Y", 0.4877, 0.5987, 0.9309], ["Y", 0.4044, 0.4608, 0.5105], ["Y", 0.433, 0.7468, 0.278], ["Si", 0.6217, 0.0631, 0.1502], ["O", 0.9996, 0.917, 0.1972], ["O", 0.3015, 0.2045, 0.2845], ["Y", 0.8282, 0.1743, 0.54], ["O", 0.2573, 0.4346, 0.3829], ["Y", 0.7282, 0.9252, 0.3393], ["Y", 0.9209, 0.5617, 0.5261], ["Y", 0.2011, 0.4804, 0.7238], ["Si", 0.2221, 0.5602, 0.1046], ["Si", 0.8465, 0.8483, 0.9368], ["O", 0.5279, 0.5895, 0.4069], ["O", 0.8798, 0.8261, 0.803], ["O", 0.6384, 0.745, 0.5635], ["O", 0.3154, 0.723, 0.4389], ["Si", 0.9414, 0.7804, 0.1738], ["O", 0.3626, 0.9268, 0.2874], ["O", 0.2371, 0.8359, 0.6179], ["Y", 0.1837, 0.248, 0.4374], ["Si", 0.255, 0.7026, 0.5632], ["O", 0.489, 0.7494, 0.0611], ["O", 0.3764, 0.2548, 0.0445], ["O", 0.7192, 0.9608, 0.147], ["Si", 0.2209, 0.6934, 0.893], ["Si", 0.0483, 0.9325, 0.3318], ["O", 0.4701, 0.3034, 0.5946], ["Si", 0.9139, 0.2395, 0.3186], ["O", 0.1232, 0.6524, 0.546], ["O", 0.7363, 0.1371, 0.7033], ["Si", 0.8315, 0.3365, 0.9227], ["O", 0.8888, 0.2088, 0.945], ["O", 0.3387, 0.0325, 0.8268], ["O", 0.312, 0.5951, 0.8572], ["O", 0.3165, 0.4706, 0.0435], ["Y", 0.503, 0.1762, 0.4414], ["Y", 0.2692, 0.9385, 0.4463], ["O", 0.7036, 0.3347, 0.87], ["O", 0.2548, 0.3303, 0.8482], ["O", 0.673, 0.2645, 0.4863], ["O", 0.5809, 0.5194, 0.6113], ["O", 0.6658, 0.579, 0.9932], ["O", 0.1326, 0.4718, 0.161], ["Y", 0.5643, 0.2466, 0.972], ["Si", 0.6222, 0.6137, 0.5121], ["O", 0.9646, 0.2284, 0.6971], ["O", 0.8224, 0.3871, 0.627], ["O", 0.2759, 0.8284, 0.8933], ["O", 0.5973, 0.3952, 0.1206], ["O", 0.9153, 0.4112, 0.8409], ["Y", 0.9457, 0.4731, 0.203], ["O", 0.5802, 0.0791, 0.2817], ["Si", 0.2305, 0.9728, 0.8904], ["Si", 0.3429, 0.3584, 0.9516], ["O", 0.0006, 0.5145, 0.3762], ["Si", 0.7014, 0.4803, 0.0849], ["O", 0.9327, 0.9217, 0.4081], ["Si", 0.9348, 0.3682, 0.7078], ["O", 0.5121, 0.0425, 0.0608], ["O", 0.7413, 0.5593, 0.4615], ["O", 0.1274, 0.8221, 0.3645], ["O", 0.7475, 0.552, 0.1988], ["Y", 0.6813, 0.793, 0.7371], ["O", 0.1787, 0.6636, 0.0218], ["O", 0.6067, 0.9621, 0.7858], ["Y", 0.48, 0.8924, 0.9131], ["O", 0.2996, 0.6132, 0.211], ["O", 0.0253, 0.4617, 0.6591], ["O", 0.4866, 0.3535, 0.3546], ["O", 0.1092, 0.974, 0.8198], ["Y", 0.9394, 0.072, 0.804], ["O", 0.7106, 0.8259, 0.9415], ["O", 0.9656, 0.9832, 0.628], ["Si", 0.6061, 0.0821, 0.7116], ["O", 0.1246, 0.0476, 0.3643], ["O", 0.4644, 0.3982, 0.8965], ["Y", 0.0595, 0.8135, 0.6961], ["O", 0.8312, 0.3549, 0.3115], ["O", 0.9853, 0.244, 0.4397], ["O", 0.9056, 0.7644, 0.5746], ["Y", 0.3378, 0.0676, 0.1592], ["O", 0.8214, 0.4108, 0.046], ["O", 0.3106, 0.1179, 0.5172], ["Y", 0.6823, 0.7466, 0.1188], ["O", 0.3212, 0.5956, 0.6258]]}, "run_times": ["r²SCAN and HSE06 on the channel's crystal in our DFT code (8 atoms): 40 s on 16 vCPUs (AMD EPYC).", "melt, quench and vibrations of the glass with PET-MAD, 6 runs (108 atoms): 786 to 2,354 s each on 4 vCPUs (AMD EPYC, Intel Xeon).", "r²SCAN relaxation of the glass in our DFT code, 6 runs (108 atoms): 112 to 362 s each on 16 vCPUs (AMD EPYC, Intel Xeon).", "levels of the glass in our DFT code, once with HSE06 and twice with dielectric-dependent PBE0, 6 runs (108 atoms): 221 to 355 s each on 16 vCPUs (AMD EPYC, Intel Xeon).", "melt and quench of the insulator on the channel with PET-MAD, 10 runs (231 atoms): 892 to 1,309 s each on 16 vCPUs (AMD EPYC).", "r²SCAN relaxation of the stack in our DFT code, 10 runs (231 atoms): 173 to 556 s each on 16 vCPUs (AMD EPYC, Intel Xeon)."]}